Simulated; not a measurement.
{"formula": "MgCo2F6", "space_group": "R3", "property": "a calculation that gave no result", "of": {"calculation": "magnetocrystalline anisotropy", "settings": {"functional": "r2SCAN", "self-consistent": false}}, "method": {"name": "magnetocrystalline anisotropy, for the crystal as relaxed in r²SCAN+U (U = 2.3 eV on Co)", "program": "dft"}, "notes": ["The remaining notes are on the crystal's structure and ground state.", "In our tests on five chlorides and bromides, the gap in r²SCAN with a U was up to 1.5 eV too narrow. We have tested no fluoride, whose gap may be several eV too narrow.", "r²SCAN+U can choose the wrong magnetic order, or give one to a crystal that really has none."], "structure": {"cell": {"a": 5.224, "c": 13.947}, "sites": [["Mg", "3a", 0, 0, 0], ["Co", "3a", 0, 0, 0.3029], ["Co", "3a", 0, 0, 0.5052], ["F", "9b", 0.0275, 0.3444, 0.5808], ["F", "9b", 0.0648, 0.7131, 0.0706]], "relaxed_in": "r²SCAN+U (U = 2.3 eV on Co)", "starting_structure": "a calculated one from the Alexandria database"}, "ground_state": {"method": "r²SCAN+U", "program": "dft", "energy_above_hull_meV_per_atom": 90, "magnetic_order": "antiferromagnetic"}, "notes_on_the_results": {"notes": ["The anisotropy is not settled, since the spins' response to spin–orbit coupling comes out unstable. An unstable response may be the method's fault, or the calculated collinear order may be no minimum."]}, "run_times": {"this_calculation": ["r²SCAN single point with force-theorem magnetic anisotropy, stopped by an error, 3 runs (18 atoms, 49 k-points, spin-polarised): 29 to 41 s each on 16 vCPUs (AMD EPYC), summing to 99 s."]}}